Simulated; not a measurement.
{"formula": "C10H12MoO2S4", "space_group": "P-1", "property": "band gap", "method": {"name": "HSE06, without phonons or spin–orbit coupling, but for the values that name the coupling", "program": "dft", "known_error": ""}, "values": {"band_gap_eV": 1.74, "gap_type": "direct", "valence_top_at": "Γ", "conduction_bottom_at": "Γ", "least_direct_gap_eV": 1.74, "band_gap_with_spin_orbit_eV": 1.74}, "structure": {"cell": {"a": 7.011, "b": 7.337, "c": 13.635, "alpha": 93.23, "beta": 92.26, "gamma": 95.06}, "sites": [["Mo", "2i", 0.226, 0.2789, 0.2365], ["H", "2i", 0.0724, 0.7804, 0.4841], ["H", "2i", 0.146, 0.6344, 0.1104], ["H", "2i", 0.2225, 0.1246, 0.8505], ["H", "2i", 0.1462, 0.8751, 0.1146], ["H", "2i", 0.1718, 0.3547, 0.8418], ["H", "2i", 0.2349, 0.3197, 0.583], ["H", "2i", 0.2829, 0.914, 0.4546], ["H", "2i", 0.2968, 0.7643, 0.0333], ["H", "2i", 0.2906, 0.7648, 0.5514], ["H", "2i", 0.3801, 0.2726, 0.4826], ["H", "2i", 0.3751, 0.1316, 0.5836], ["H", "2i", 0.4036, 0.3039, 0.8808], ["C", "2i", -0.0015, 0.7396, 0.9877], ["C", "2i", 0.0433, 0.1032, 0.2995], ["C", "2i", 0.1567, 0.7536, 0.0654], ["C", "2i", 0.191, 0.2663, 0.9891], ["C", "2i", 0.2512, 0.2631, 0.885], ["C", "2i", 0.2267, 0.7803, 0.4781], ["C", "2i", 0.2774, 0.6305, 0.4074], ["C", "2i", 0.3717, 0.2726, 0.5626], ["C", "2i", 0.3979, 0.0801, 0.2514], ["C", "2i", 0.4648, 0.6081, 0.3876], ["O", "2i", 0.0585, 1.0028, 0.665], ["O", "2i", 0.4933, 0.9621, 0.2605], ["S", "2i", 0.0586, 0.7343, 0.8672], ["S", "2i", 0.0953, 0.4851, 0.3519], ["S", "2i", 0.3663, 0.2685, 0.0801], ["S", "2i", 0.4832, 0.5587, 0.6973]], "relaxed_in": "r²SCAN+rVV10", "starting_structure": "a measured one from the Crystallography Open Database"}, "ground_state": {"method": "r²SCAN+rVV10", "program": "dft", "energy_above_hull_meV_per_atom": 196, "band_gap_eV": 1.3, "magnetic_order": "none"}, "notes_on_the_results": {"notes": ["Spin–orbit coupling doesn't change the gap in r²SCAN on this structure, and so is taken not to change HSE06's.", "The remaining notes are on the crystal's structure and ground state.", "Its volume ends 6% smaller than in the measured structure from which it began. The calculation leaves out thermal and zero-point expansion."]}, "run_times": {"this_property": ["HSE06 single point with band energies (58 atoms, 18 k-points, bands at 6 k-points): 51 s on 32 vCPUs (Intel Xeon).", "r²SCAN single point, 2 runs (58 atoms): 12 s (18 k-points) and 17 s (60 k-points) on 16 vCPUs.", "r²SCAN single point with band energies, 2 runs (58 atoms, 18 k-points): 21 s (bands at 23 k-points) and 47 s (bands at 94 k-points) on 16 vCPUs (Intel Xeon).", "r²SCAN+SOC single point with band energies (58 atoms, 18 k-points, with a search for the band edges over many further k-points): 65 s on 16 vCPUs (Intel Xeon).", "Together these used 70 vCPU-minutes.", "Of these, the runs added for a study of the band edges with spin–orbit coupling (methods run: r²SCAN, r²SCAN+SOC) used 43 vCPU-minutes.", "A calculation may also rest on runs that weren't added for it."]}}